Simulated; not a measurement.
{"series": "Scattering at the faces of Ir (fcc), flat and bare", "what_changes": "the face", "about": "These values are gathered from the members' own records, and the series may have further members that aren't given here. A pair of members is compared in the methods that have both. The methods disagree on it if two put it in opposite orders, each by more than any stated margin, and it's otherwise too close to tell if one is within that margin. Signs are counted likewise. A percentage is null where the mean size is within the margin. Agreement between methods doesn't show that they're right.", "quantities": [{"quantity": "drift_lost", "methods_and_checks": ["Plane-wave PAW DFT in the DFT code gave the probabilities with which the face reflects each Bloch state at the Fermi level of a half-infinite crystal into each other one. Boltzmann's equation then gave what that costs a current along the face, with the crystal's own band velocities and one mean free path for all states. Nothing is fitted. Each face is flat, and was relaxed in r²SCAN in its smallest repeat. All methods share those structures. Faces and their endings were chosen by their geometry, and not by their energies. drift_lost is 0 for a face that keeps every electron's velocity along it, and 1 for a diffuse one, and it passes 1 where electrons are turned back. One minus it is the specularity that gives a thick film the same resistivity under Fuchs' boundary condition on this crystal's own Fermi surface. That isn't the one that the free-electron formula would fit, nor the share that keeps its wavevector. The added resistivity times the thickness is for one such face on a film that is much thicker than the mean free path, and doesn't depend on that path. Both are means over the current's directions in the face, unless one is named. A point defect's cross-section is the rise in drift_lost over the flat bare face's, times the area for each defect. The atoms are frozen. Left out are roughness on scales beyond the cell, any conduction by surface states or by a covering layer itself, collisions while an electron lingers at the face, and a thin film's own quantised bands. This method missed its lab check. The main method differed from 14 measured rises in resistivity of thin single-crystal films, of 6 elemental metals, by a factor of 1.8 on average (all too low), with a guessed roughness or cover and the other face diffuse. In the one magnet it was over fourfold too low. It differed from 12 measured effects of covering or roughening a face by a factor of 2.0 on average, and on differences between one metal's covers did hardly better than predicting none. Nearly all of those measurements are from one laboratory. No compound has a firm check. Earlier calculations of scattering at faces missed too. For adsorbates in eight small cells, a cutoff of 570 eV, a thicker slab and a denser self-consistent mesh each moved drift_lost by at most 1.5%, four times the summed k-points by at most 3% (but one bare face's by 7%), and a deeper and finer relaxation by at most 6%. Cells 1.5 times as wide moved it by at most 3% for four rough faces and by +13% for an oxidised one, and raised four lone adsorbates' cross-sections by 0 to 23%. A smearing of 0.2 eV can itself change a face's reflections. Quantum wave packets, in tight-binding models fitted to DFT, were run on wide unrelaxed films 4 to 10 nm thick, with a lifetime of 15 fs. Their rise over the bulk's resistivity was the following multiple of this model's for the same finite film: 1.07 to 1.4 for rough Cu(111) and Cu(100), 1.4 to 1.6 for rough Rh(111), 1.6 to 2.4 for rough Mo(100), 0.8 to 0.9 for flat Cu(111), 1.2 to 1.3 for flat Rh(111), and 1.6 to 1.9 for flat Mo(100). On flat Cu(100) they gave a rise of 2 to 4%, where this model gives under 0.5%."], "members": [{"member": "Ir(111)", "r²SCAN": 0.509, "PBEsol": 0.531, "LAK": 0.48, "PBEsol+SOC": 0.49}, {"member": "Ir(100)", "r²SCAN": 0.277, "PBEsol": 0.276, "LAK": 0.275, "PBEsol+SOC": 0.275}, {"member": "Ir(110)", "r²SCAN": 0.481, "PBEsol": 0.483, "LAK": 0.482, "PBEsol+SOC": 0.445}, {"member": "Ir(311)", "r²SCAN": 0.71, "PBEsol": 0.71, "LAK": 0.705, "PBEsol+SOC": 0.722}, {"member": "Ir(331)", "r²SCAN": 0.813, "PBEsol": 0.804, "LAK": 0.809, "PBEsol+SOC": 0.777}, {"member": "Ir(211)", "r²SCAN": 0.68, "PBEsol": 0.67, "LAK": 0.677, "PBEsol+SOC": 0.651}, {"member": "Ir(511)", "r²SCAN": 0.69, "PBEsol": 0.696, "LAK": 0.684, "PBEsol+SOC": 0.713}, {"member": "Ir(221)", "r²SCAN": 0.735, "PBEsol": 0.729, "LAK": 0.737, "PBEsol+SOC": 0.682}, {"member": "Ir(310)", "r²SCAN": 0.807, "PBEsol": 0.81, "LAK": 0.808, "PBEsol+SOC": 0.799}, {"member": "Ir(322)", "r²SCAN": 0.753, "PBEsol": 0.749, "LAK": 0.756, "PBEsol+SOC": 0.729}, {"member": "Ir(332)", "r²SCAN": 0.795, "PBEsol": 0.789, "LAK": 0.794, "PBEsol+SOC": 0.749}], "agreement": {"margin": 0.02, "all methods": {"on_each_member's_sign": {"agree": 11, "disagree": 0}, "on_each_pair's_order": {"agree": 43, "disagree": 2, "too_close_to_tell": 10}}, "PBEsol against r²SCAN": {"on_each_member's_sign": {"agree": 11, "disagree": 0}, "on_each_pair's_order": {"agree": 48, "disagree": 0, "too_close_to_tell": 7}, "mean_difference": -0.000273, "mean_absolute_difference_as_percent_of_the_mean_size": 1.0, "mean_absolute_difference_in_changes_between_members_as_percent_of_their_mean_size": 5.3}, "LAK against r²SCAN": {"on_each_member's_sign": {"agree": 11, "disagree": 0}, "on_each_pair's_order": {"agree": 48, "disagree": 0, "too_close_to_tell": 7}, "mean_difference": -0.00391, "mean_absolute_difference_as_percent_of_the_mean_size": 0.8, "mean_absolute_difference_in_changes_between_members_as_percent_of_their_mean_size": 4.4}, "PBEsol+SOC against r²SCAN": {"on_each_member's_sign": {"agree": 11, "disagree": 0}, "on_each_pair's_order": {"agree": 44, "disagree": 2, "too_close_to_tell": 9}, "mean_difference": -0.0198, "mean_absolute_difference_as_percent_of_the_mean_size": 4.0, "mean_absolute_difference_in_changes_between_members_as_percent_of_their_mean_size": 15.5}}}, {"quantity": "one face's added resistivity times the film's thickness, in µΩ cm nm", "methods_and_checks": ["Plane-wave PAW DFT in the DFT code gave the probabilities with which the face reflects each Bloch state at the Fermi level of a half-infinite crystal into each other one. Boltzmann's equation then gave what that costs a current along the face, with the crystal's own band velocities and one mean free path for all states. Nothing is fitted. Each face is flat, and was relaxed in r²SCAN in its smallest repeat. All methods share those structures. Faces and their endings were chosen by their geometry, and not by their energies. drift_lost is 0 for a face that keeps every electron's velocity along it, and 1 for a diffuse one, and it passes 1 where electrons are turned back. One minus it is the specularity that gives a thick film the same resistivity under Fuchs' boundary condition on this crystal's own Fermi surface. That isn't the one that the free-electron formula would fit, nor the share that keeps its wavevector. The added resistivity times the thickness is for one such face on a film that is much thicker than the mean free path, and doesn't depend on that path. Both are means over the current's directions in the face, unless one is named. A point defect's cross-section is the rise in drift_lost over the flat bare face's, times the area for each defect. The atoms are frozen. Left out are roughness on scales beyond the cell, any conduction by surface states or by a covering layer itself, collisions while an electron lingers at the face, and a thin film's own quantised bands. This method missed its lab check. The main method differed from 14 measured rises in resistivity of thin single-crystal films, of 6 elemental metals, by a factor of 1.8 on average (all too low), with a guessed roughness or cover and the other face diffuse. In the one magnet it was over fourfold too low. It differed from 12 measured effects of covering or roughening a face by a factor of 2.0 on average, and on differences between one metal's covers did hardly better than predicting none. Nearly all of those measurements are from one laboratory. No compound has a firm check. Earlier calculations of scattering at faces missed too. For adsorbates in eight small cells, a cutoff of 570 eV, a thicker slab and a denser self-consistent mesh each moved drift_lost by at most 1.5%, four times the summed k-points by at most 3% (but one bare face's by 7%), and a deeper and finer relaxation by at most 6%. Cells 1.5 times as wide moved it by at most 3% for four rough faces and by +13% for an oxidised one, and raised four lone adsorbates' cross-sections by 0 to 23%. A smearing of 0.2 eV can itself change a face's reflections. Quantum wave packets, in tight-binding models fitted to DFT, were run on wide unrelaxed films 4 to 10 nm thick, with a lifetime of 15 fs. Their rise over the bulk's resistivity was the following multiple of this model's for the same finite film: 1.07 to 1.4 for rough Cu(111) and Cu(100), 1.4 to 1.6 for rough Rh(111), 1.6 to 2.4 for rough Mo(100), 0.8 to 0.9 for flat Cu(111), 1.2 to 1.3 for flat Rh(111), and 1.6 to 1.9 for flat Mo(100). On flat Cu(100) they gave a rise of 2 to 4%, where this model gives under 0.5%."], "members": [{"member": "Ir(111)", "r²SCAN": 2.98, "PBEsol": 3.12, "LAK": 2.84, "PBEsol+SOC": 3.06}, {"member": "Ir(100)", "r²SCAN": 2.05, "PBEsol": 2.02, "LAK": 2.07, "PBEsol+SOC": 2.12}, {"member": "Ir(110)", "r²SCAN": 3.36, "PBEsol": 3.35, "LAK": 3.42, "PBEsol+SOC": 3.27}, {"member": "Ir(311)", "r²SCAN": 5.16, "PBEsol": 5.11, "LAK": 5.2, "PBEsol+SOC": 5.47}, {"member": "Ir(331)", "r²SCAN": 5.46, "PBEsol": 5.37, "LAK": 5.51, "PBEsol+SOC": 5.5}, {"member": "Ir(211)", "r²SCAN": 4.62, "PBEsol": 4.52, "LAK": 4.66, "PBEsol+SOC": 4.64}, {"member": "Ir(511)", "r²SCAN": 5.14, "PBEsol": 5.13, "LAK": 5.17, "PBEsol+SOC": 5.53}, {"member": "Ir(221)", "r²SCAN": 4.73, "PBEsol": 4.68, "LAK": 4.81, "PBEsol+SOC": 4.64}, {"member": "Ir(310)", "r²SCAN": 6.0, "PBEsol": 5.96, "LAK": 6.12, "PBEsol+SOC": 6.21}, {"member": "Ir(322)", "r²SCAN": 4.73, "PBEsol": 4.69, "LAK": 4.81, "PBEsol+SOC": 4.83}, {"member": "Ir(332)", "r²SCAN": 4.87, "PBEsol": 4.83, "LAK": 4.93, "PBEsol+SOC": 4.87}], "agreement": {"margin": 0.3, "all methods": {"on_each_member's_sign": {"agree": 11, "disagree": 0}, "on_each_pair's_order": {"agree": 43, "disagree": 0, "too_close_to_tell": 12}}, "PBEsol against r²SCAN": {"on_each_member's_sign": {"agree": 11, "disagree": 0}, "on_each_pair's_order": {"agree": 43, "disagree": 0, "too_close_to_tell": 12}, "mean_difference": -0.0291, "mean_absolute_difference_as_percent_of_the_mean_size": 1.2, "mean_absolute_difference_in_changes_between_members_as_percent_of_their_mean_size": 4.6}, "LAK against r²SCAN": {"on_each_member's_sign": {"agree": 11, "disagree": 0}, "on_each_pair's_order": {"agree": 45, "disagree": 0, "too_close_to_tell": 10}, "mean_difference": 0.04, "mean_absolute_difference_as_percent_of_the_mean_size": 1.5, "mean_absolute_difference_in_changes_between_members_as_percent_of_their_mean_size": 4.8}, "PBEsol+SOC against r²SCAN": {"on_each_member's_sign": {"agree": 11, "disagree": 0}, "on_each_pair's_order": {"agree": 43, "disagree": 0, "too_close_to_tell": 12}, "mean_difference": 0.0945, "mean_absolute_difference_as_percent_of_the_mean_size": 2.9, "mean_absolute_difference_in_changes_between_members_as_percent_of_their_mean_size": 13.3}}}]}